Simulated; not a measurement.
{"material": "amorphous Nb₀.₆Hf₀.₄O₁.₄N₀.₆ on GaN", "family": "amorphous insulators on GaN and silicon carbide", "design": {"channel": "GaN", "host": "Nb", "guest": "Hf", "share": 0.4, "nitrogen": 0.3}, "what": "one cell of amorphous Nb₀.₆Hf₀.₄O₁.₄N₀.₆", "formula": "Hf14Nb21N21O49", "method": "Quenched from the melt with the learned potential PET-MAD, which also gave the vibrations, and relaxed with its cell in r²SCAN (our DFT code). The gap with vibrations is from one snapshot, so its difference from the gap at rest is noisy. A gap is at Γ. It passes over one filled level for every 20 anions, and up to as many empty ones that are spread over fewer than ten atoms. Our DFT code is version 0.2.0, and VASP is version 6.6.1, in our patched build r10. PET-MAD gives forces in two ways, as the gradient of its energy and by a quicker direct prediction, which needn't agree with it. This cell was quenched with the gradient, and the glasses in the method's own check against measurements with the direct forces. The optical permittivity is from r²SCAN in VASP.", "check_against_measurements": {"summary": "Barriers for holes were compared with 18 photoemission values from three groups, mostly of simple oxides on GaN. A change of insulator within one group's values was 0.63 eV off, against 1.03 eV for predicting no change, but among the metal oxides alone it was hardly better than predicting no change. Barriers for electrons failed the same check (1.6 eV off, no better than no change), and oxynitrides, the interface's own dipole and the other properties are unchecked.", "properties": {"barrier for holes": {"bar": "missed, with an error in a change of 0.63 eV, where 0.5 was allowed and predicting no change gives 1.03", "least_change_taken_as_resolved": "0.65 eV"}}, "failed": {"barrier for electrons": "an error in a change of 1.63 eV, against a bar of 0.50 and 1.60 for predicting no change"}}, "known_limit": "Against 12 measured cases on GaN and SiC, ten of this method's conduction edges were within about 0.8 eV, as often high as low. MgO's was about 3 eV too low, and that of an oxide of Al and Ti 1.5 eV too high. So a change in the barrier for electrons between insulators was no better than predicting none.", "caveats": ["By our own rule, a cell is partly crystallised if its cations' strongest Bragg peak is over half a perfect crystal's. Glassy ones have 0.15 to 0.4 of it, and some lie between.", "The hybrid's gaps of these glasses can miss those of real films by about 2 eV either way. Silica's is 9.9 eV against a measured 8.9 (Afanas'ev and Stesmans, 2000), and MgO's barriers on GaN are 2.3 eV for holes and 0.1 for electrons, against a measured 1.2 and 2.8 (Supardan and colleagues, 2019)."], "quench_ps": 14.1, "partly_crystallised": false, "density_g_cm3": 6.26, "optical_permittivity_zz": 5.22, "gap_ev": {"r2scan": 2.41, "hse06": 3.175, "dielectric_dependent_pbe0": 3.489, "dielectric_dependent_pbe0_with_vibrations": 3.25}, "cations": {"Hf": {"anions_around": 6.286, "median_bond_angstrom": 2.116}, "Nb": {"anions_around": 5.238, "median_bond_angstrom": 1.99}}, "largest_force_left_ev_angstrom": 0.048, "structure_from_learned_potential": {"lattice_angstrom": [[11.416, 0.0, 0.0], [0.0, 11.416, 0.0], [0.0, 0.0, 11.416]], "sites_fractional": [["O", 0.7176, 0.8906, 0.3826], ["O", 0.4279, 0.8071, 0.2919], ["O", 0.7906, 0.0531, 0.9315], ["O", 0.9715, 0.0994, 0.65], ["N", 0.5204, 0.057, 0.2571], ["N", 0.9417, 0.8156, 0.1069], ["O", 0.6962, 0.7175, 0.2194], ["Nb", 0.811, 0.7781, 0.7313], ["Nb", 0.693, 0.3214, 0.1914], ["O", 0.5742, 0.1914, 0.749], ["Nb", 0.614, 0.2312, 0.5891], ["O", 0.8938, 0.6736, 0.3189], ["N", 0.9554, 0.434, 0.9268], ["Nb", 0.2823, 0.2488, 0.5535], ["Nb", 0.1278, 0.4939, 0.2722], ["O", 0.3858, 0.9058, 0.8548], ["Hf", 0.4357, 0.0743, 0.8107], ["O", 0.9423, 0.2178, 0.0824], ["N", 0.1408, 0.8237, 0.4925], ["O", 0.3252, 0.1084, 0.6695], ["Hf", 0.7634, 0.5568, 0.3066], ["Hf", 0.9258, 0.2249, 0.2615], ["Nb", 0.3209, 0.7263, 0.2049], ["O", 0.5518, 0.3891, 0.572], ["N", 0.284, 0.5722, 0.2616], ["N", 0.3178, 0.3926, 0.6226], ["Nb", 0.2396, 0.8046, 0.8778], ["O", 0.3101, 0.1515, 0.1989], ["O", 0.777, 0.9585, 0.7002], ["N", 0.3059, 0.6918, 0.7891], ["Hf", 0.7036, 0.2146, 0.8765], ["O", 0.5465, 0.8604, 0.0982], ["O", 0.3631, 0.8246, 0.6058], ["N", 0.1192, 0.2835, 0.5577], ["Nb", 0.946, 0.2494, 0.5862], ["N", 0.3015, 0.2946, 0.3841], ["Hf", 0.3809, 0.9929, 0.5335], ["N", 0.4615, 0.1624, 0.4915], ["O", 0.7405, 0.5854, 0.013], ["Hf", 0.4812, 0.7917, 0.7357], ["N", 0.0602, 0.5697, 0.1371], ["N", 0.1688, 0.813, 0.2426], ["O", 0.7111, 0.3927, 0.8159], ["Nb", 0.1109, 0.5045, 0.931], ["Nb", 0.0088, 0.2488, 0.9444], ["Hf", 0.4498, 0.4836, 0.2402], ["Hf", 0.1291, 0.4741, 0.5926], ["N", 0.0751, 0.5448, 0.4166], ["O", 0.6431, 0.7806, 0.6678], ["N", 0.949, 0.4287, 0.6231], ["Nb", 0.0758, 0.7341, 0.1011], ["O", 0.2748, 0.6007, 0.5584], ["Nb", 0.2022, 0.7475, 0.6219], ["Nb", 0.3302, 0.3247, 0.9813], ["O", 0.2689, 0.7791, 0.048], ["O", 0.8754, 0.2208, 0.8253], ["O", 0.6963, 0.8205, 0.931], ["O", 0.5508, 0.3177, 0.3016], ["N", 0.157, 0.3333, 0.9741], ["O", 0.0874, 0.3225, 0.2621], ["O", 0.624, 0.4955, 0.2027], ["O", 0.1558, 0.8632, 0.7502], ["Nb", 0.6715, 0.9579, 0.0104], ["Hf", 0.6078, 0.6932, 0.0594], ["O", 0.52, 0.674, 0.8969], ["O", 0.6827, 0.0986, 0.5196], ["O", 0.7552, 0.1793, 0.2387], ["O", 0.0547, 0.0995, 0.8933], ["O", 0.9266, 0.8484, 0.8216], ["O", 0.0627, 0.6507, 0.6275], ["Hf", 0.9908, 0.7116, 0.4678], ["Nb", 0.7883, 0.4675, 0.6222], ["N", 0.0528, 0.0792, 0.2763], ["O", 0.1042, 0.6885, 0.9307], ["O", 0.8647, 0.7753, 0.5788], ["O", 0.1461, 0.493, 0.7756], ["O", 0.5187, 0.9677, 0.6791], ["O", 0.4583, 0.6283, 0.1291], ["Nb", 0.1193, 0.9353, 0.3489], ["O", 0.4735, 0.5423, 0.4046], ["N", 0.83, 0.3957, 0.2451], ["Nb", 0.193, 0.1814, 0.2999], ["N", 0.8107, 0.6048, 0.7578], ["Nb", 0.8057, 0.5037, 0.8903], ["O", 0.5193, 0.9211, 0.4535], ["O", 0.3454, 0.1711, 0.9258], ["O", 0.483, 0.601, 0.6817], ["O", 0.4425, 0.3813, 0.8719], ["O", 0.3964, 0.3561, 0.1269], ["Nb", 0.5718, 0.9103, 0.2783], ["Hf", 0.8379, 0.8321, 0.2514], ["Nb", 0.4293, 0.5068, 0.5568], ["Hf", 0.41, 0.5514, 0.8484], ["O", 0.7299, 0.9549, 0.1663], ["Hf", 0.919, 0.0263, 0.7987], ["O", 0.914, 0.22, 0.4339], ["O", 0.6852, 0.2958, 0.0271], ["N", 0.7578, 0.5379, 0.4811], ["O", 0.2888, 0.5136, 0.9705], ["O", 0.5711, 0.0745, 0.9385], ["Hf", 0.6724, 0.9314, 0.5524], ["O", 0.9585, 0.8767, 0.3774], ["Nb", 0.444, 0.1929, 0.3288], ["N", 0.2474, 0.0473, 0.4154], ["N", 0.7662, 0.292, 0.6069]]}, "structure_after_r2scan": {"lattice_angstrom": [[11.451, 0.223, -0.018], [0.223, 11.034, 0.154], [-0.018, 0.154, 11.611]], "sites_fractional": [["O", 0.7277, 0.9115, 0.3618], ["O", 0.4341, 0.7987, 0.2923], ["O", 0.7494, 0.0553, 0.9301], ["O", 0.9794, 0.1194, 0.6804], ["N", 0.5089, 0.0497, 0.2385], ["N", 0.949, 0.8297, 0.1031], ["O", 0.6858, 0.7216, 0.2414], ["Nb", 0.7967, 0.7881, 0.7377], ["Nb", 0.7007, 0.3314, 0.1957], ["O", 0.5781, 0.1844, 0.7434], ["Nb", 0.6318, 0.2269, 0.5888], ["O", 0.8784, 0.6765, 0.3385], ["N", 0.9484, 0.4501, 0.9182], ["Nb", 0.287, 0.2478, 0.5277], ["Nb", 0.1234, 0.4986, 0.2854], ["O", 0.3891, 0.9198, 0.8465], ["Hf", 0.4269, 0.0886, 0.7858], ["O", 0.9376, 0.2391, 0.0966], ["N", 0.1393, 0.8469, 0.4998], ["O", 0.3128, 0.1037, 0.643], ["Hf", 0.7494, 0.5622, 0.3388], ["Hf", 0.928, 0.2248, 0.2744], ["Nb", 0.3237, 0.7218, 0.2113], ["O", 0.5475, 0.3773, 0.5661], ["N", 0.2802, 0.5668, 0.2773], ["N", 0.3216, 0.3866, 0.6022], ["Nb", 0.2714, 0.799, 0.8903], ["O", 0.2724, 0.1763, 0.1257], ["O", 0.7686, 0.979, 0.691], ["N", 0.368, 0.6841, 0.8355], ["Hf", 0.665, 0.2442, 0.8916], ["O", 0.5398, 0.8303, 0.0844], ["O", 0.3664, 0.8182, 0.6128], ["N", 0.1227, 0.2865, 0.5291], ["Nb", 0.9585, 0.2504, 0.5809], ["N", 0.3167, 0.2989, 0.348], ["Hf", 0.3887, 0.9788, 0.5205], ["N", 0.4612, 0.1548, 0.487], ["O", 0.774, 0.6143, 0.0397], ["Hf", 0.4973, 0.7982, 0.7368], ["N", 0.0506, 0.58, 0.1594], ["N", 0.1702, 0.8099, 0.2442], ["O", 0.693, 0.4104, 0.806], ["Nb", 0.1132, 0.4985, 0.9148], ["Nb", 0.9919, 0.2534, 0.9544], ["Hf", 0.4368, 0.4634, 0.2511], ["Hf", 0.1321, 0.4751, 0.5888], ["N", 0.0718, 0.5575, 0.4262], ["O", 0.6431, 0.7809, 0.6443], ["N", 0.957, 0.4265, 0.6295], ["Nb", 0.0811, 0.7381, 0.0997], ["O", 0.2789, 0.6056, 0.5706], ["Nb", 0.2002, 0.7574, 0.6245], ["Nb", 0.3213, 0.3003, 0.9952], ["O", 0.2669, 0.7871, 0.0569], ["O", 0.8462, 0.2312, 0.8545], ["O", 0.6419, 0.8393, 0.8641], ["O", 0.5664, 0.3139, 0.3089], ["N", 0.1455, 0.3331, 0.9831], ["O", 0.0838, 0.3245, 0.2734], ["O", 0.6166, 0.5067, 0.214], ["O", 0.1693, 0.8428, 0.7633], ["Nb", 0.6318, 0.9511, 0.99], ["Hf", 0.6051, 0.6551, 0.0944], ["O", 0.5843, 0.5823, 0.9368], ["O", 0.6835, 0.1043, 0.4944], ["O", 0.7627, 0.1784, 0.2291], ["O", 0.0266, 0.0947, 0.9127], ["O", 0.9012, 0.8576, 0.8349], ["O", 0.0625, 0.6614, 0.6269], ["Hf", 0.9829, 0.7273, 0.474], ["Nb", 0.7949, 0.4687, 0.6465], ["N", 0.0626, 0.0841, 0.2639], ["O", 0.1246, 0.6765, 0.9387], ["O", 0.853, 0.7978, 0.5772], ["O", 0.1501, 0.4835, 0.7654], ["O", 0.5128, 0.9733, 0.6633], ["O", 0.4368, 0.6094, 0.1304], ["Nb", 0.1256, 0.9361, 0.3433], ["O", 0.4796, 0.5461, 0.409], ["N", 0.8238, 0.4015, 0.2718], ["Nb", 0.201, 0.1819, 0.2662], ["N", 0.8034, 0.6145, 0.7744], ["Nb", 0.7877, 0.5139, 0.9135], ["O", 0.5335, 0.9069, 0.4463], ["O", 0.316, 0.1844, 0.8811], ["O", 0.5011, 0.5853, 0.69], ["O", 0.4903, 0.3319, 0.9047], ["O", 0.4179, 0.3462, 0.1259], ["Nb", 0.5755, 0.9013, 0.2702], ["Hf", 0.8389, 0.8327, 0.2401], ["Nb", 0.436, 0.5129, 0.558], ["Hf", 0.4635, 0.5069, 0.8536], ["O", 0.7124, 0.9383, 0.1405], ["Hf", 0.8882, 0.0442, 0.8116], ["O", 0.9126, 0.1921, 0.4407], ["O", 0.7078, 0.3492, 0.0285], ["N", 0.7469, 0.5441, 0.5107], ["O", 0.3095, 0.4723, 0.9397], ["O", 0.5322, 0.0832, 0.9486], ["Hf", 0.691, 0.9278, 0.5343], ["O", 0.9618, 0.8812, 0.3633], ["Nb", 0.4591, 0.1872, 0.3307], ["N", 0.2684, 0.0488, 0.3786], ["N", 0.7767, 0.2887, 0.6144]]}, "run_times": ["r²SCAN and HSE06 on the channel's crystal in our DFT code (4 atoms): 11 s on 16 vCPUs (Intel Xeon).", "melt and quench of the insulator on the channel with PET-MAD, 10 runs (281 atoms): 841 to 1,928 s each on 16 vCPUs (AMD EPYC, Intel Xeon).", "r²SCAN relaxation of the stack in our DFT code, 10 runs (371 atoms): 485 to 1,238 s each on 16 vCPUs (AMD EPYC, Intel Xeon).", "melt, quench and vibrations of the glass with PET-MAD, on its energy's gradient, 6 runs (105 atoms): 4,438 to 4,588 s each on 4 vCPUs (AMD EPYC).", "r²SCAN relaxation of the glass in our DFT code, 6 runs (105 atoms): 163 to 888 s each on 16 vCPUs (AMD EPYC, Intel Xeon).", "levels of the glass in our DFT code, once with HSE06 and twice with dielectric-dependent PBE0, 6 runs (105 atoms): 333 to 577 s each on 16 vCPUs (AMD EPYC, Intel Xeon)."]}